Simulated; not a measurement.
{"formula": "IrPTe", "space_group": "Pbca", "property": "lattice thermal conductivity", "of": {"temperature_K": 300}, "method": {"name": "the phonons' Boltzmann equation with three-phonon, four-phonon and isotope scattering, and wave-like tunnelling between branches, on forces from r²SCAN", "program": "The DFT code, phono3py 4.13 and FourPhonon 1.3, with our own scripts for the force constants", "known_error": "In our test of r²SCAN near 300 K on 44 crystals that are bonded in three dimensions, it lay typically 13% above single crystals' measured values and 50% above polycrystals', and one in ten was off by a factor of 2."}, "notes": ["The crystal is taken as perfectly ordered, and any mixing of its elements on one kind of site, as in a solid solution, would usually lower the conductivity, and greatly if their masses differ widely.", "The conductivity is a mean over directions, for the perfect lattice as it is at 0 K, whether or not that survives to this temperature.", "The force constants were fitted to the forces in 58 randomly displaced supercells, with Born charges found by perturbation theory with r²SCAN.", "The strongest bonds set the cubic forces' share, which says little of a loosely held atom.", "The carriers' medians are weighted by the heat that each mode carries, and that of the free path needn't be the product of the other two. These medians follow whichever modes still carry the heat, so more scattering can raise them.", "Branches are counted from the lowest at each wavevector.", "The phonons' mesh has 243 wavevectors, and a listed mode's share of the heat is that of all its equivalent wavevectors together. The modes nearest Γ also stand for the longer waves that the mesh misses, so their shares, and those of the lowest frequencies, depend on the mesh.", "The grains' walls are taken to scatter every phonon. The values by axis within one grain have the bulk crystal's tunnelling.", "Wavevectors q are in the reciprocal axes of the conventional cell.", "The values leave out spin–orbit coupling.", "The remaining notes are on the crystal's structure and ground state.", "A real form can lie above another if it is made at high pressure or temperature. DFT can also misrank two forms, as r²SCAN puts rutile above anatase, and hcp Co above bcc."], "caution": "The crystal's structure or ground state is in some doubt; see the notes after the results.", "structure": {"cell": {"a": 6.069, "b": 6.089, "c": 12.305}, "sites": [["Ir", "8c", 0.0209, 0.174, 0.1418], ["P", "8c", 0.123, 0.5455, 0.1898], ["Te", "8c", 0.1197, 0.2112, 0.9271]], "relaxed_in": "r²SCAN", "starting_structure": "a calculated one from the Materials Project"}, "values": {"conductivity_W_per_m_K": 25, "conductivity_by_axis_W_per_m_K": {"a": 28, "b": 30, "c": 17}, "isotopically_pure_conductivity_W_per_m_K": 27, "conductivity_in_100_nm_grains_W_per_m_K": 11, "conductivity_by_axis_within_one_100_nm_grain_W_per_m_K": {"a": 12, "b": 12, "c": 8.0}, "frequency_below_which_heat_is_carried_in_100_nm_grains_cm-1": {"50%": 91, "90%": 143}, "percent_of_heat_by_the_lowest_three_branches_in_100_nm_grains": 39, "lattice_thermal_diffusivity_mm2_per_s": 13, "isochoric_heat_capacity_MJ_per_m3_K": 1.96, "heat_carriers": {"median_free_path_nm": 120, "median_speed_km_per_s": 2.6, "median_lifetime_ps": 58, "percent_of_heat_capacity_that_carries_half_the_heat": 2.9}, "frequency_below_which_heat_is_carried_cm-1": {"50%": 79, "90%": 124}, "percent_of_heat_by_frequency_cm-1": {"0 to 20": 4, "20 to 40": 13, "40 to 60": 11, "60 to 80": 23, "80 to 100": 21, "100 to 120": 14, "120 to 140": 7, "140 to 160": 3, "over 160": 3}, "percent_of_heat_by_branch": {"1": 19, "2": 17, "3": 16, "4": 7, "5": 10, "6": 3, "7 to 72": 28}, "modes_that_carry_the_most_heat": [{"branch": 3, "at": "q = (1/9, 1/9, 0)", "equivalent_wavevectors": 4, "frequency_cm-1": 46, "speed_km_per_s": 5.2, "lifetime_ps": 81, "percent_of_heat": 1.8}, {"branch": 5, "at": "q = (1/9, 2/9, 1/3)", "equivalent_wavevectors": 8, "frequency_cm-1": 80, "speed_km_per_s": 4.2, "lifetime_ps": 62, "percent_of_heat": 1.6}, {"branch": 3, "at": "q = (0, 1/9, 0)", "equivalent_wavevectors": 2, "frequency_cm-1": 34, "speed_km_per_s": 5.5, "lifetime_ps": 120, "percent_of_heat": 1.6}, {"branch": 3, "at": "q = (1/9, 0, 0)", "equivalent_wavevectors": 2, "frequency_cm-1": 36, "speed_km_per_s": 5.7, "lifetime_ps": 96, "percent_of_heat": 1.4}, {"branch": 5, "at": "q = (2/9, 2/9, 1/3)", "equivalent_wavevectors": 8, "frequency_cm-1": 94, "speed_km_per_s": 3.8, "lifetime_ps": 64, "percent_of_heat": 1.3}, {"branch": 5, "at": "q = (2/9, 1/9, 1/3)", "equivalent_wavevectors": 8, "frequency_cm-1": 82, "speed_km_per_s": 4.3, "lifetime_ps": 48, "percent_of_heat": 1.3}, {"branch": 2, "at": "q = (0, 1/9, 0)", "equivalent_wavevectors": 2, "frequency_cm-1": 19, "speed_km_per_s": 3.1, "lifetime_ps": 280, "percent_of_heat": 1.2}, {"branch": 1, "at": "q = (0, 1/9, 0)", "equivalent_wavevectors": 2, "frequency_cm-1": 16, "speed_km_per_s": 2.7, "lifetime_ps": 370, "percent_of_heat": 1.2}], "heat_capacity_weighted_anharmonic_linewidth_percent_of_frequency": 0.2, "cubic_forces_at_classical_thermal_displacements_percent_of_harmonic": 10, "four_phonon_percent_of_heat_carrying_phonons_scattering": 5, "tunnelling_percent_of_conductivity": 0}, "ground_state": {"method": "r²SCAN", "program": "dft", "energy_above_hull_meV_per_atom": 36, "magnetic_order": "none"}, "notes_on_the_results": {"notes": ["The conductivity would be 5% higher without four-phonon scattering, and unchanged in the relaxation-time approximation.", "Our own correction for the longest sound waves, which phono3py's mesh samples poorly, gives 7% of the conductivity.", "By the fitted force constants, the lowest optical mode at Γ is 62 cm⁻¹, moving the atoms mostly along b, with 59% of its kinetic energy on Ir, 31% on Te and 10% on P; and the lowest mode of the waves that double the cell, at q = (0, 0, 1/2), is 36 cm⁻¹, moving the atoms mostly along b, with 55% of its kinetic energy on Ir and 36% on Te. Under 40 cm⁻¹ the fit can be off by tens of cm⁻¹, and can hide a weak instability.", "A separate calculation of its harmonic spectrum, by frozen waves, found no imaginary mode at its own wavevectors.", "The remaining notes are on the crystal's structure and ground state.", "Another structure of this formula, one built by analogy with a form of IrAsTe, in space group P2_13, lies 28 meV per atom below the crystal.", "Without spin–orbit coupling, a narrow gap in r²SCAN of a compound of Sb, Te, Hg or Tl can be too wide as well as too narrow."]}, "run_times": {"this_property": ["Drawing of randomly displaced supercells: 2 s on 4 vCPUs (AMD EPYC).", "r²SCAN single point, 62 runs: from 19 s (72 atoms, 6 k-points) to 98 s (120 atoms, 8 k-points) on 16 vCPUs, summing to 46 min.", "r²SCAN DFPT permittivity and Born charges with their ground state (24 atoms, 48 k-points, further k-points of its own for the field's response): 3.0 min on 16 vCPUs (AMD EPYC).", "phono3py and FourPhonon, phonon Boltzmann transport with three-phonon scattering and randomly sampled four-phonon processes, after a fit of force constants to given forces (24 atoms, 243 three-phonon q-points): 6.5 min on 16 vCPUs (Intel Xeon).", "Together these used 15 vCPU-hours."]}}